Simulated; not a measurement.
{"formula": "CaMg2Al2N4", "space_group": "Cm", "property": "elastic stiffness", "method": {"name": "r²SCAN, from the stresses under strains of about 1% with the atoms relaxed, at 0 K", "program": "dft", "known_error": "In our tests of r²SCAN on semiconductors and insulators without moments, the bulk modulus was typically 6% from the measured one (167 crystals), and the shear modulus 4%, mostly too high (57)."}, "notes": ["The constants are the independent ones, in Voigt's notation, with x along a and y in the plane of a and b.", "The first three moduli are a polycrystal's, as Hill's means of Reuss's and Voigt's bounds, and they give the sound speeds and the Debye temperature. The hydrostatic bulk modulus is a single crystal's, in the limit of zero pressure. The minimum conductivity is Cahill's estimate of what vibrations alone would carry in the same solid fully disordered, at high temperature, and isn't the crystal's.", "An elastically stable crystal can still have unstable vibrations.", "The remaining notes are on the crystal's structure and ground state.", "The gap in r²SCAN is typically 20 to 30% too narrow, by our tests."], "caution": "The crystal's structure or ground state is in some doubt; see the notes after the results.", "structure": {"cell": {"a": 11.291, "b": 3.264, "c": 8.027, "beta": 133.36}, "sites": [["Ca", "2a", 0, 0, 0], ["Mg", "2a", 0.1978, 0, 0.8375], ["Mg", "2a", 0.6685, 0, 0.4817], ["Al", "2a", 0.412, 0, 0.6134], ["Al", "2a", 0.8458, 0, 0.2077], ["N", "2a", 0.2853, 0, 0.6865], ["N", "2a", 0.4304, 0, 0.1884], ["N", "2a", 0.6258, 0, 0.9077], ["N", "2a", 0.8577, 0, 0.4523]], "relaxed_in": "r²SCAN", "starting_structure": "a calculated one, made by putting other elements into a structure from the Materials Project or the Crystallography Open Database and relaxing it with the learned potential PET-OMat"}, "values": {"bulk_modulus_GPa": 139, "shear_modulus_GPa": 82.1, "young_modulus_GPa": 206, "poisson_ratio": 0.25, "elastically_stable": true, "elastic_constants_GPa": {"C11": 229, "C12": 74.5, "C13": 104, "C22": 290, "C23": 72.1, "C33": 235, "C44": 77.2, "C55": 104, "C66": 75.9, "C15": 15.5, "C25": -16.7, "C35": -24.2, "C46": 6.5}, "density_g_per_cm3": 3.07, "hydrostatic_bulk_modulus_GPa": 139, "bulk_modulus_bounds_GPa": [139, 140], "shear_modulus_bounds_GPa": [79.3, 84.9], "universal_anisotropy_index": 0.36, "bulk_over_shear_modulus": 1.69, "young_moduli_along_x_y_z_GPa": [168, 256, 174], "linear_compressibilities_along_x_y_z_per_TPa": [2.45, 2.22, 2.54], "longitudinal_sound_speed_km_per_s": 9.0, "transverse_sound_speed_km_per_s": 5.17, "mean_sound_speed_km_per_s": 5.75, "debye_temperature_K": 748, "minimum_lattice_thermal_conductivity_W_per_m_K": 2.1}, "ground_state": {"method": "r²SCAN", "program": "dft", "energy_above_hull_meV_per_atom": 8, "magnetic_order": "none"}, "notes_on_the_results": {"notes": ["The remaining notes are on the crystal's structure and ground state.", "The crystal lies 8 meV per atom above another structure of this formula, one from our own calculations in space group P4/m."]}, "run_times": {"this_property": ["r²SCAN relaxation in a fixed cell for the elastic constants, 9 runs (9 atoms, 180 k-points): from 8 s (3 steps) to 20 s (5 steps) on 16 vCPUs (AMD EPYC), summing to 1.8 min."]}}